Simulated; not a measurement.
{"formula": "Ce7Ni3", "space_group": "P6_3mc", "property": "optical response and colour of a metal", "method": {"name": "r²SCAN", "program": "dft", "known_error": "In our tests on 21 metals, its reflectance near 633 nm missed the measured one by 4 percentage points in the median, but by 19 to 28 in copper, TiN and AuAl₂, and in an earlier test by 38 in VN."}, "notes": ["The spectrum is that of independent particles, without local fields or spin–orbit coupling. The free electrons' damping isn't calculated, but taken as 0.1 eV. The transitions between bands are smeared by 0.1 eV, and their lifetimes, which would smooth peaks and dips, are left out.", "A reflectance is a flat surface's at normal incidence, and the colour is that of its mirror reflection in daylight. They and ε are means over polarisations. The film is free-standing and has that mean ε, and the sunlight is AM1.5G. The sphere is far smaller than the wavelength, and a value for a range is a mean over photon energy.", "These are the figures of the magnetic order that is given, and can change much with that order. The plasma energy and colour can be far off if the moments are false. Correlation, which makes the electrons of a narrow f band heavier, is left out, so the real plasma energies are probably lower. r²SCAN misplaces the f levels of Ce, so the transitions from or to them are unreliable.", "The lowest plasmon is taken as the first energy at which ε₁ rises through zero with an ε₂ under 2, or under 5 if that zero is sharp. The strongest peak of energy loss can lie far higher. Over 8 eV ε₁ often grazes zero, so the plasmon can be many eV wide, and another zero could have counted. Its energy hasn't been tested against measurement.", "The remaining notes are on the crystal's structure and ground state.", "r²SCAN leaves the 4f electron of trivalent Ce at the Fermi level, which can make an insulator a metal. A partly filled 4f shell has several states in r²SCAN, and a calculation can end in one that is up to 0.1 eV per atom above the lowest.", "r²SCAN can give a metal moments that are too large, or that the real one lacks, and can choose the wrong order."], "caution": "The crystal's structure or ground state is in some doubt; see the notes after the results.", "values": {"unscreened_plasma_energy_of_free_electrons_eV": 1.12, "least_unscreened_plasma_energy_over_polarisations_eV": 1.03, "polarisation_of_plasmon_and_onset": "along c", "lowest_plasmon_eV": 10.83, "interband_onset_eV": null, "reflectance_percent": {"450 nm": 60, "550 nm": 58, "633 nm": 61, "650 nm": 62}, "permittivity_at_633_nm": {"ε1": -6.1, "ε2": 22}, "interband_ε2": {"0.5 eV": 127, "0.75 eV": 87, "1 eV": 58, "1.25 eV": 41, "1.5 eV": 32, "2 eV": 22, "3 eV": 17, "5 eV": 5.7}, "plasmonic_quality_−ε1/ε2_at_633_nm": 0.27, "colour_CIELAB": {"L*": 81, "a*": 2, "b*": -1, "C*": 2}, "sunlight_absorbed_by_an_opaque_piece_percent": 35, "daylight_through_a_10_nm_film_percent": 20, "width_of_hyperbolic_range_eV": 0.0, "absorption_of_a_small_sphere_in_water_um2_per_um3": {"400 to 700 nm": 13, "700 to 1350 nm": 3.9}, "mean_interband_ε2_from_800_to_2500_nm": 64}, "structure": {"cell": {"a": 9.637, "c": 6.132}, "sites": [["Ce", "2b", "1/3", "2/3", 0], ["Ce", "6c", 0.1268, 0.8732, 0.2071], ["Ce", "6c", 0.4585, 0.5415, 0.4916], ["Ni", "6c", 0.1863, 0.8137, 0.7433]], "relaxed_in": "r²SCAN", "starting_structure": "a measured one from the Crystallography Open Database"}, "ground_state": {"method": "r²SCAN", "program": "dft", "energy_above_hull_meV_per_atom": 96, "magnetic_order": "antiferromagnetic", "kind_of_order_is_decided_in_this_method": false}, "notes_on_the_results": {"notes": ["The free electrons' plasma energy is 1.12 eV (1.0 across c and 1.3 along c). The plasmon is given for light polarised along c, where the crystal conducts best. With the transitions between bands, the lowest plasmon lies at 10.83 eV, where that polarisation's ε₁ rises through zero and ε₂, with the free electrons' part, is 1.1.", "For light polarised along c, the ε₂ of the transitions between bands is already over 1 at 0.3 eV, the lowest energy that is looked at, so no onset is given. A clear window, in which it stays under 1 just above the plasmon, is looked for only where the plasmon lies under 5 eV.", "The absorption of a small sphere of it in water has no strong, clear peak between 0.5 and 5 eV, but rises to 83 μm² per μm³ by 5 eV. The sphere's plasmon needs ε₁ near −3.5 and a small ε₂.", "The remaining notes are on the crystal's structure and ground state.", "Its volume ends 9% smaller than in the measured structure from which it began, which is beyond the usual error.", "The magnetic order is undecided, since the lowest states are too close to rank with confidence."]}, "run_times": {"this_property": ["r²SCAN single point with independent-particle optics, with its SCF unconverged, 2 runs (20 atoms, 200 k-points, 335 empty bands, spin-polarised): 17 to 34 min each on 16 vCPUs (AMD EPYC).", "r²SCAN single point with independent-particle optics (20 atoms, 200 k-points, 335 empty bands, k·p interpolation between the k-points, spin-polarised): 3.8 h on 32 vCPUs (Intel Xeon).", "Together these used 134 vCPU-hours."]}}